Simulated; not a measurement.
{"formula": "RbNa4Br5", "space_group": "C2/m", "property": "electric field gradients and quadrupole couplings", "method": {"name": "r²SCAN+rVV10", "program": "dft", "known_error": "In our tests on 74 crystals, 83 quadrupole couplings of various elements lay typically 10% from the measured ones, and within 25% four times in five, though small ones can be far off."}, "notes": ["The gradients are for atoms at rest. Vzz is the tensor's principal value of largest size. A coupling is the size of eQVzz/h, for the isotope's tabulated quadrupole moment Q (Stone, IAEA, INDC(NDS)-0833, 2021). A site's number counts its element's sites in the structure's order.", "The remaining notes are on the crystal's structure and ground state.", "The gap of a halide in r²SCAN+rVV10 is typically 25 to 35% too narrow, by our tests."], "values": {"sites": {"Rb": {"Vzz_1e21_V_per_m2": 2.82, "asymmetry": 0.59, "isotope": "87Rb", "quadrupole_coupling_size_MHz": 9.09, "highest_NQR_line_MHz": 4.8}, "Na1": {"Vzz_1e21_V_per_m2": 0.45, "asymmetry": 0.28, "isotope": "23Na", "quadrupole_coupling_size_MHz": 1.14, "highest_NQR_line_MHz": 0.576}, "Na2": {"Vzz_1e21_V_per_m2": -0.21, "asymmetry": 0.47, "isotope": "23Na", "quadrupole_coupling_size_MHz": 0.538, "highest_NQR_line_MHz": 0.279}, "Br1": {"Vzz_1e21_V_per_m2": -0.65, "asymmetry": 0.21, "Vzz_axis": "at 79° to its shortest bond (to Na)", "isotope": "79Br", "quadrupole_coupling_size_MHz": 4.87, "highest_NQR_line_MHz": 2.45}, "Br2": {"Vzz_1e21_V_per_m2": -2.96, "asymmetry": 0.61, "Vzz_axis": "towards a neighbouring Rb", "isotope": "79Br", "quadrupole_coupling_size_MHz": 22.1, "highest_NQR_line_MHz": 11.7}, "Br3": {"Vzz_1e21_V_per_m2": 2.72, "asymmetry": 0.61, "Vzz_axis": "towards a neighbouring Na", "isotope": "79Br", "quadrupole_coupling_size_MHz": 20.3, "highest_NQR_line_MHz": 10.7}}}, "structure": {"cell": {"a": 14.291, "b": 4.273, "c": 10.713, "beta": 119.5}, "sites": [["Rb", "2a", 0, 0, 0], ["Na", "4i", 0.2007, 0, 0.7861], ["Na", "4i", 0.4052, 0, 0.5987], ["Br", "2c", 0, 0, 0.5], ["Br", "4i", 0.2076, 0, 0.3204], ["Br", "4i", 0.3869, 0, 0.1187]], "relaxed_in": "r²SCAN+rVV10", "starting_structure": "a calculated one from the Alexandria database"}, "ground_state": {"method": "r²SCAN+rVV10", "program": "dft", "energy_above_hull_meV_per_atom": 29, "magnetic_order": "none"}, "notes_on_the_results": {"notes": ["By Löwdin's projections, Br1's p orbital along the axis of Vzz holds 1.92 electrons, and the two across it 1.92 each on average; Br2's p orbital along the axis of Vzz holds 1.93 electrons, and the two across it 1.91 each on average; Br3's p orbital along the axis of Vzz holds 1.92 electrons, and the two across it 1.92 each on average. These counts move charge from anions to cations, so they compare only between sites with like neighbours, and to about 0.03 electron. In our tests an imbalance of under 0.2 electron followed the gradient poorly."]}, "run_times": {"this_property": ["r²SCAN+rVV10 single point with electric field gradients (10 atoms, 144 k-points): 9 s on 16 vCPUs (Intel Xeon).", "r²SCAN+rVV10 single point (10 atoms, 144 k-points): 9 s on 16 vCPUs (Intel Xeon).", "Together these used 4.8 vCPU-minutes."]}}